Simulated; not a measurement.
{"film": "amorphous Ga–Zn oxide (Ga:Zn = 1:5)", "defect": "one added H", "method": "Plane-wave PAW DFT in VASP 6.6.1, with the potentials In_d, Ga_d_GW, Zn, O and H, at 450 eV, in a periodic amorphous cell of about 72 metal atoms, made self-consistent at the one k-point (¼, ¼, ¼). Each run begins with a rough one in PBEsol, which in a charged cell gives a BRMIX warning, as it starts from neutral atoms. Every run is a single point at a structure that r²SCAN relaxed in our DFT code, in a cell that a learned potential had quenched. A defect's structure is a minimum from a search about one site. It needn't be the lowest there, nor its charge the stable one. The cell has one defect for about 100 O, and a uniform background cancels any charge. Its O are matched to the perfect film's by the least movement, which also names any vacant site, and a distance from the defect is from the nearest of that site and its H. r²SCAN and LAK are meta-GGAs, and HSE06 is a screened hybrid. A quadrupole coupling, as NMR sees it, is C_Q = eQV_zz/h, where V_zz is the largest principal value in size of the electric field gradient at the nucleus, with the atoms at rest and no spin. η is that tensor's asymmetry, from 0 to 1, and near 1 the sign of C_Q means little. Q is 2.85783 for ²H, −25.58 for ¹⁷O, 772 for ¹¹⁵In, 107 for ⁷¹Ga and 122 for ⁶⁷Zn, in mb (Pyykkö, Mol. Phys. 116, 1328, 2018), the last good to 8%. The cores are frozen, so their polarisation is left out. The atoms described are any H, any hydroxyl's O, the nearest metal to any H on metal and, where electrons are trapped, the nearby metal or pair of metals whose spheres gain most s electrons in r²SCAN. Beside an H, those must also match the metals that hold the electrons in our DFT code. If that leaves no O or no metal, the most changed one is added, which is that within 4 Å whose 1s level the defect moves most, up or down. In, Ga and Zn count as bonded to O within 2.65, 2.35 and 2.5 Å, and to H within 2.45, 2.2 and 2.25, and H to O within 1.3.", "film's_making": "The film is modelled by 7 cubic, periodic and stoichiometric cells of 150 atoms, with no surface and no hydrogen of their own. A learned potential cooled each from a melt, at 30 K/ps from 1,900 to 700 K, at no pressure. Most compositions were cooled more slowly, but those like this one then tend to crystallise. 1 more of this film's cells was dropped for beginning to crystallise. r²SCAN relaxed the cells to zero pressure, though a cube keeps a shear stress of about 1 GPa, and aged them: it put a vacancy (neutral, and +2) or a proton at each O, or a hydride beside each metal atom, relaxed, undid that and relaxed again, and kept any form that was over 0.04 eV lower with no O–O or metal–metal bond. A wider search can still find lower ones. A sputtered or ALD film isn't made so, and its structure may differ.", "known_errors": "Against PySCF's r²SCAN with all electrons in 11 small molecules, the gradients at In, Ga and Zn were on average 10 to 12% too small with the usual potentials, and 2 to 4% with semicore ones, which free the next s and p shells. With either they were about 4% too small at O, and 3% too large at H. In four cells of amorphous InGaZnO₄, semicore potentials raised In's by 10%, Ga's by 9% and Zn's by 4%. No value here is corrected for that. In five defects' cells with the usual potentials, a cutoff of 600 eV or four k-points moved an element's in r²SCAN by under 1% on average. No larger cell was tried, and no second code has repeated a film.", "lab_check": "Against seven measured couplings of Zn, Ga and O in crystalline oxides and hydroxides, r²SCAN's median miss was 20%, which misses our bar of 15%, LAK's 20% and HSE06's 18%. r²SCAN's were 20 to 26% too small at three Ga, 43% at the one Zn, and up to 17% too large at three O. With semicore potentials, which we tried afterwards, its median miss was 18%. We found none at In or H, or in a film.", "series": "Quadrupole couplings: added H atoms in amorphous Ga–Zn oxide (Ga:Zn = 1:5)", "cell": {"name": "cell 7, site 113", "atoms_with_no_defect": "Ga12 Zn60 O78", "side_Å": 12.29, "film's_density_g/cm³": 5.27}, "charge": "−1", "hydrogen_is": "H on metal", "atoms_within_4_Å_of_the_defect_or_described_below,_by_their_numbers_in_this_cell,_xyz_in_Å": "H 150: 0.00 0.00 0.00; Zn 70: -0.12 1.46 -0.74; Zn 39: -1.15 -0.92 -0.84; Zn 54: -0.35 -1.45 1.94; Zn 49: 2.17 0.43 1.05; O 113: -1.66 -0.02 1.94; O 127: 1.74 1.90 -0.20; O 79: 0.23 -1.55 -2.14; O 105: -1.25 -2.40 0.40; O 114: 1.56 -0.98 2.29; O 86: -1.65 2.47 -0.10; Zn 27: -2.79 0.84 0.70; O 117: -2.83 0.08 -1.12; Zn 46: 2.01 -1.89 -1.35; O 94: 0.32 1.57 -2.64; O 93: 3.02 -0.93 -0.02; Zn 55: 0.49 -0.16 -3.49; Zn 18: 2.21 2.10 -2.08; Zn 12: -0.71 3.43 1.31; Zn 62: -0.09 -3.89 -0.17; Zn 24: -1.52 1.17 3.41", "about_this_form": ["The perfect film here is a lower form of the cell, to which the search for this defect led.", "This form came from a search for H on metal, which usually isn't the lowest at this charge: in r²SCAN a hydroxyl beside a metal–metal bond is often lower."], "nuclei": [{"nucleus": "²H of atom 150", "is": "an H on metal", "neighbours_(and_how_many_O_each_metal_has)": "Zn at 1.64 Å (3 O), Zn at 1.70 Å (3 O); nearest O at 2.56 and 2.58 Å", "C_Q_MHz": {"r²SCAN": -0.048, "LAK": -0.05, "HSE06": -0.05}, "η": {"r²SCAN": 0.8, "LAK": 0.8, "HSE06": 0.77}}, {"nucleus": "¹⁷O of atom 113", "is": "the most changed O within 4 Å", "neighbours_(and_how_many_O_each_metal_has)": "Zn at 1.89 Å (4 O), Zn at 1.89 Å (4 O), Zn at 1.94 Å (4 O)", "from_the_defect_Å": 2.55, "in_the_perfect_film": "Zn at 1.98 Å (4 O), Zn at 2.10 Å (5 O), Zn at 2.11 Å (5 O), Zn at 2.14 Å (4 O), Zn at 2.37 Å (4 O)", "moved_from_there_Å": 1.09, "in_the_perfect_film_in_r²SCAN": {"C_Q_MHz": 2.95, "η": 0.66}, "C_Q_MHz": {"r²SCAN": 4.56, "LAK": 4.28, "HSE06": 4.69}, "η": {"r²SCAN": 0.7, "LAK": 0.7, "HSE06": 0.7}}, {"nucleus": "⁶⁷Zn of atom 70", "is": "the nearest metal to an H on metal", "neighbours": "O at 1.94, 1.95 and 1.98 Å; H at 1.64 Å; nearest metal Zn at 2.59 Å", "from_the_defect_Å": 1.64, "in_the_perfect_film": "O at 1.95, 2.05, 2.05, 2.11 and 2.30 Å; nearest metal Zn at 2.59 Å", "moved_from_there_Å": 0.3, "in_the_perfect_film_in_r²SCAN": {"C_Q_MHz": 14.8, "η": 0.59}, "C_Q_MHz": {"r²SCAN": 14.5, "LAK": 15.1, "HSE06": 14.9}, "η": {"r²SCAN": 0.21, "LAK": 0.18, "HSE06": 0.19}}], "other_atoms_within_4_Å": {"columns": "the atom (and its neighbours), its distance from the defect in Å, C_Q in MHz in the perfect film in r²SCAN, the same here in r²SCAN, LAK and HSE06, and η here in r²SCAN", "rows": ["Zn 39 (3 O and 1 H, was 4 O) 1.70 40.8 13.7 13.6 13.7 0.15", "Zn 54 (4 O, was 5 O) 2.44 -12.9 26.4 27.0 26.7 0.59", "Zn 49 (4 O) 2.45 33.0 36.4 37.0 36.6 0.14", "O 127 (Zn4) 2.58 3.21 2.74 2.59 2.84 0.72", "O 79 (Zn4) 2.66 -3.99 -3.13 -3.10 -3.12 0.12", "O 105 (Zn4) 2.74 -2.77 -2.44 -2.38 -2.48 0.86", "O 114 (Zn4) 2.94 -3.13 -3.26 -3.12 -3.37 0.81", "O 86 (GaZn3) 2.97 -2.97 -2.62 -2.52 -2.72 0.18", "Zn 27 (4 O) 2.99 -23.4 27.1 27.7 27.9 0.37", "O 117 (Zn4) 3.04 -3.61 -3.13 -2.98 -3.22 0.35", "Zn 46 (4 O) 3.07 23.1 -19.4 -19.7 -20.4 0.56", "O 94 (Zn4) 3.08 -2.61 2.33 2.22 2.37 0.97", "O 93 (Zn4) 3.16 2.02 2.64 2.44 2.77 0.71", "Zn 55 (4 O) 3.53 19.6 12.7 13.0 12.9 0.48", "Zn 18 (4 O) 3.69 21.6 17.2 17.5 -18.0 1.00", "Zn 12 (4 O) 3.74 21.7 19.4 19.9 19.6 0.43", "Zn 62 (4 O) 3.90 -20.0 -18.7 -19.0 -19.6 0.80", "Zn 24 (4 O) 3.91 29.5 26.4 26.7 26.8 0.87"]}, "run_times": ["r²SCAN ground state, with core levels and field gradients, in VASP, 2 runs (150 to 151 atoms): 404 to 504 s each on 16 vCPUs (AMD EPYC).", "LAK ground state, with core levels and field gradients, in VASP (151 atoms): 424 s on 16 vCPUs (Intel Xeon).", "HSE06 ground state, with core levels and field gradients, in VASP (151 atoms): 2,111 s on 16 vCPUs (Intel Xeon)."]}